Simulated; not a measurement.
{"formula": "BaWO4", "space_group": "I4_1/a", "property": "the optical frequencies, with the atoms that move in each", "method": {"name": "lattice dynamics at Γ, starting from the crystal as relaxed in vdW-DF-cx", "program": "VASP 6.6.1", "run_in": "vdW-DF-cx", "as_run": ["VASP calculated the vibrations at Γ from displacements in vdW-DF-cx, for the relaxed crystal."], "in_general": "The harmonic frequencies at the zone centre of the primitive cell are calculated in the ground state's own method and magnetic order, for a metal or an insulator. They leave out the longitudinal shift, anharmonicity and the rest of the zone, so they can't show that a crystal is stable. Against 15 or more crystals' measurements, r²SCAN's and HSE06's highest frequency was typically 2 or 3% off, more if soft. Our DFT code gives the force constants, or VASP the forces on displaced atoms, from which our own scripts take them. The scripts impose the crystal's symmetry and the acoustic sum rule, and find the modes."}, "notes": ["VASP calculated the vibrations at Γ from displacements in vdW-DF-cx, for the relaxed crystal."], "structure": {"origin_choice": 2, "cell": {"a": 5.615, "c": 12.618}, "sites": [["Ba", "4a", 0, 0.25, 0.125], ["W", "4b", 0, 0.25, 0.625], ["O", "16f", 0.1278, 0.018, 0.7044]], "relaxed_in": "vdW-DF-cx", "starting_structure": "a calculated one from the Materials Project"}, "values": {"lowest_optical_vibration_at_Γ_in_cm⁻¹": 59, "highest_vibration_at_Γ_without_the_longitudinal_shift_in_cm⁻¹": 918}, "notes_on_the_results": {"notes": ["Optical vibrations at Γ in cm⁻¹, each with the element that has the largest share of its kinetic energy: 59 (74% W), 76 (×2, 41% W), 99 (×2, 57% O), 101 (×2, 55% Ba), 116 (63% Ba), 131 (89% Ba), 134 (×2, 50% O), 157 (100% O), 195 (×2, 88% O), 203 (100% O), 256 (90% O), 293 (×2, 89% O), 321 (99% O), 323 (100% O), 335 (96% O), 342 (×2, 94% O), 369 (98% O), 378 (100% O), 791 (×2, 88% O), 796 (89% O), 801 (×2, 88% O), 821 (87% O), 918 (100% O), 918 (100% O). In a polar crystal these are the transverse frequencies.", "Each element's frequency in cm⁻¹, if one of its atoms moved in every primitive cell, all in step, with the other atoms held, as a root mean square over sites and directions: Ba 103, W 300 and O 510. The root mean square of all the frequencies at Γ, with the three acoustic ones as zero, is 436 cm⁻¹."]}, "run_times": {"this_calculation": ["VASP, vdW-DF-cx forces in one displaced cell for Γ phonons, 10 runs (12 atoms, 4×4×4 k-mesh): 2.6 to 5.3 min each on 16 vCPUs, summing to 42 min."]}}